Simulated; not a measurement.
{"formula": "PbO", "space_group": "P4/nmm", "property": "band gap", "method": {"name": "HSE06, without phonons or spin–orbit coupling, but for the values that name the coupling", "program": "dft", "known_error": "In our tests on 150 semiconductors to which it gave 1 to 4 eV, HSE06 missed the measured gap by 0.3 eV on average, and was up to about 1 eV too narrow in ionic ones."}, "notes": ["HSE06's band edges were sought on its k-mesh, at points where the ground state's bands lie at or near their edges, and where its own levels pointed to a narrower gap. So a place that symmetry doesn't fix is usually taken from those bands, and is only rough.", "The change that spin–orbit coupling makes to the gap is from HSE06 made self-consistent with it.", "Coordinates of k are in the reciprocal axes of the conventional cell."], "values": {"band_gap_eV": 1.89, "gap_type": "indirect", "valence_top_at": "Γ", "conduction_bottom_at": "M", "least_direct_gap_eV": 3.23, "least_direct_gap_at": "near k = (0, 0, 0.14)", "band_gap_with_spin_orbit_eV": 1.84, "least_direct_gap_with_spin_orbit_eV": 3.04}, "measured": ["The measured band gap is 1.94 eV, an indirect gap, at 300 K, by optical absorption, on a single crystal, taken here to be of the form with space group P4/nmm (quoted by Neuberger, Report AD814147, 1967).", "The measured least direct gap is 2.84 eV, at 300 K, by optical absorption, on a single crystal (quoted by Neuberger, Report AD814147, 1967).", "A measured gap includes the effects of vibrations and of spin–orbit coupling, which usually narrow it, and an optical one is lower again by the exciton's binding. Where the gap is indirect, a value that isn't said to be direct or indirect may be the lowest direct gap.", "Measured: band gap 1.96 eV (α, direct).", "Measured: band gap 1.8 eV (tetragonal alpha-PbO (litharge), single crystal, reflectivity).", "Measured: band gap 1.9 eV (tetragonal alpha-PbO, optical measurement)."], "structure": {"origin_choice": 2, "cell": {"a": 3.978, "c": 5.012}, "sites": [["Pb", "2c", 0.25, 0.25, 0.2363], ["O", "2a", 0.75, 0.25, 0]], "relaxed_in": "r²SCAN+rVV10", "starting_structure": "a measured one from the Crystallography Open Database"}, "ground_state": {"method": "r²SCAN+rVV10", "program": "dft", "energy_above_hull_meV_per_atom": 0, "band_gap_eV": 1.49, "band_gap_with_spin_orbit_eV": 1.44, "magnetic_order": "none"}, "run_times": {"this_property": ["HSE06 single point with band energies, 2 runs (4 atoms): 10 s (54 k-points, bands at 3 k-points) and 24 s (216 k-points, bands at 1 k-point) on 16 vCPUs.", "HSE06+SOC single point with band energies (4 atoms, 54 k-points, bands at 3 k-points): 54 s on 16 vCPUs (AMD EPYC).", "Together these used 23 vCPU-minutes."]}}